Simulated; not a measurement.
{"formula": "CoCu", "space_group": "R-3m", "property": "magnetocrystalline anisotropy and orbital moments", "method": {"name": "r²SCAN with spin–orbit coupling, in the projected form, by second variation, summed by tetrahedra", "program": "dft", "known_error": "On 20 ferromagnetic metals in our tests, given their measured structures and orders, it had the measured easy direction for 16 and the anisotropy constant within a factor of two for 10, but another order can reverse its sign. r²SCAN has no unique form for spins that can tilt. On 60 random magnets with small cells, in the DFT code but with smearing, older PAW data and coarser k-meshes, the spin–orbit part in its multicollinear form, which we trust less, differed from the projected form's by a median of 21%, and had the other sign for 6. In the projected form, second variation came within 10% of self-consistent runs for 56 of the 58 of those that had both."}, "notes": ["These values belong to the calculated collinear order, which may well not be the real one, and another order would have others.", "The anisotropy is for 0 K, and includes the dipolar energy. We haven't tested the orbital moments against measurements.", "The remaining notes are on the crystal's structure and ground state.", "r²SCAN puts the magnetic metals Cr, Fe and Co too low in energy beside many of their compounds, so one that has been made can seem unstable, most of all where that element is among its competing phases.", "r²SCAN can give a metal moments that are too large, or that the real one lacks, and can choose the wrong order."], "caution": "The crystal's structure or ground state is in some doubt; see the notes after the results.", "values": {"anisotropy_constant_MJ_per_m3": 0.13, "anisotropy_energy_meV_per_magnetic_atom": 0.018, "easy_axis": "c", "direction_is_clear_of_the_k_point_error": true, "orbital_moments_μB": {"spins along c": {"Co": 0.084}, "spins along a": {"Co": 0.081}}}, "structure": {"cell": {"a": 2.491, "c": 24.732}, "sites": [["Co", "6c", 0, 0, 0.1275], ["Cu", "6c", 0, 0, 0.3756]], "relaxed_in": "r²SCAN", "starting_structure": "a calculated one from the Open Quantum Materials Database"}, "ground_state": {"method": "r²SCAN", "program": "dft", "energy_above_hull_meV_per_atom": 70, "magnetic_order": "antiferromagnetic", "kind_of_order_is_decided_in_this_method": false}, "notes_on_the_results": {"notes": ["In the calculated order, spins are parallel out to 6.07 Å, and opposed in all of the Co–Co pairs at 6.30 Å and in none at 6.56 Å. The real crystal's pattern can be another.", "Spin–orbit coupling is added to the collinear state by second variation. In r²SCAN the spin moments within atomic spheres are Co ±1.90 μB.", "The easy axis is c. Spins at right angles to it, along a, cost 0.0184 meV per magnetic atom more, so K = 0.133 MJ/m³, to within about 0.054 from the k-points and how they are summed.", "In meV per magnetic atom, the energy along a less that along c is made of +0.111 from spin–orbit coupling in second variation with smearing, +0.002 from removing the smearing and −0.095 from the dipolar fields between the atoms (without a sample's shape). Half the change in each element's spin–orbit energy is Co +0.096, Cu +0.015. That splits what two elements cause together equally between them, and would add up to the first part if second order were exact.", "Orbital moments are means over a site's atoms, projected on orthogonalised (Löwdin) atomic orbitals, in second variation, and positive where parallel to the atom's spin.", "The dipolar part is summed over the spin density of the run without spin–orbit coupling. It leaves out each atom's field on itself, taking an atom to be all the points that lie nearest to it. With touching spheres as the atoms, it would be −0.094 meV per magnetic atom, in place of −0.095.", "In its projected form, r²SCAN sees the spin density only along the direction that is being tested, so a tilt of the spins away from that direction has no exchange field.", "The finest k-mesh has 4,232 points. The directions' energies are summed on it by tetrahedra, which have no smearing but converge more slowly with the k-mesh. The density, the spin and orbital moments and the elements' shares have a Gaussian smearing of 0.1 eV. The PAW data and the cutoff, of 561 eV, are the defaults of the DFT code.", "The remaining notes are on the crystal's structure and ground state.", "Another structure of this formula, one from OQMD in space group P3m1, lies 28 meV per atom below the crystal.", "The magnetic order is undecided, since the lowest states are too close to rank with confidence."]}, "run_times": {"this_property": ["r²SCAN single point (8 atoms, 529 k-points, spin-polarised): 17 s on 4 vCPUs (Intel Xeon).", "NumPy and SciPy, dipolar sum over the spin density: 3 s on 4 vCPUs (Intel Xeon).", "r²SCAN single point with force-theorem magnetic anisotropy, continued from the converged state, 2 runs (8 atoms, 529 k-points, spin-polarised): 68 s and 3.9 min (4,232-point k-mesh for the non-self-consistent bands) on 4 vCPUs (Intel Xeon).", "Together these used 21 vCPU-minutes."]}}